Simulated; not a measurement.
{"formula": "MgZn4", "space_group": "Cmcm", "property": "optical response and colour of a metal", "method": {"name": "r²SCAN", "program": "dft", "known_error": "In our tests on 21 metals, its reflectance near 633 nm missed the measured one by 4 percentage points in the median, but by 19 to 28 in copper, TiN and AuAl₂, and in an earlier test by 38 in VN."}, "notes": ["The spectrum is that of independent particles, without local fields or spin–orbit coupling. The free electrons' damping isn't calculated, but taken as 0.1 eV. The transitions between bands are smeared by 0.1 eV, and their lifetimes, which would smooth peaks and dips, are left out.", "A reflectance is a flat surface's at normal incidence, and the colour is that of its mirror reflection in daylight. They and ε are means over polarisations. The film is free-standing and has that mean ε, and the sunlight is AM1.5G. The sphere is far smaller than the wavelength, and a value for a range is a mean over photon energy. The dip is the lowest clear local minimum from 390 to 750 nm, and its place is only rough.", "The lowest plasmon is taken as the first energy at which ε₁ rises through zero with an ε₂ under 2, or under 5 if that zero is sharp. The strongest peak of energy loss can lie far higher. Over 8 eV ε₁ often grazes zero, so the plasmon can be many eV wide, and another zero could have counted. Its energy hasn't been tested against measurement."], "structure": {"cell": {"a": 4.244, "b": 12.749, "c": 5.769}, "sites": [["Mg", "4c", 0, 0.4018, 0.25], ["Zn", "4a", 0, 0, 0], ["Zn", "4c", 0, 0.6232, 0.25], ["Zn", "8f", 0, 0.1971, 0.0069]], "relaxed_in": "r²SCAN", "starting_structure": "a calculated one from the Alexandria database"}, "values": {"unscreened_plasma_energy_of_free_electrons_eV": 7.19, "least_unscreened_plasma_energy_over_polarisations_eV": 5.7, "polarisation_of_plasmon_and_onset": "along c", "lowest_plasmon_eV": 12.28, "interband_onset_eV": null, "reflectance_percent": {"450 nm": 84, "550 nm": 83, "633 nm": 82, "650 nm": 82}, "permittivity_at_633_nm": {"ε1": -35, "ε2": 28}, "dip_in_reflectance": {"wavelength_nm": 700, "reflectance_percent": 81}, "interband_ε2": {"0.5 eV": 150, "0.75 eV": 134, "1 eV": 79, "1.25 eV": 59, "1.5 eV": 47, "2 eV": 26, "3 eV": 8.6, "5 eV": 1.4}, "plasmonic_quality_−ε1/ε2_at_633_nm": 1.2, "colour_CIELAB": {"L*": 93, "a*": 0, "b*": -1, "C*": 1}, "sunlight_absorbed_by_an_opaque_piece_percent": 16, "daylight_through_a_10_nm_film_percent": 11, "width_of_hyperbolic_range_eV": 0.0, "absorption_of_a_small_sphere_in_water_um2_per_um3": {"400 to 700 nm": 5.1, "700 to 1350 nm": 1.6}, "mean_interband_ε2_from_800_to_2500_nm": 91}, "ground_state": {"method": "r²SCAN", "program": "dft", "energy_above_hull_meV_per_atom": 80, "magnetic_order": "none"}, "notes_on_the_results": {"notes": ["The free electrons' plasma energy is 7.19 eV (7.7 along a, 5.7 along b and 8.0 along c). The plasmon is given for light polarised along c, where the crystal conducts best. With the transitions between bands, the lowest plasmon lies at 12.28 eV, where that polarisation's ε₁ rises through zero and ε₂, with the free electrons' part, is 0.60.", "Up to 8 eV, the mean ε₂ of the transitions between bands has a local peak of 149 at 0.5 eV. For light polarised along c, the ε₂ of the transitions between bands is already over 1 at 0.3 eV, the lowest energy that is looked at, so no onset is given. A clear window, in which it stays under 1 just above the plasmon, is looked for only where the plasmon lies under 5 eV.", "At 633 nm, by axis, ε is −23 + 33i along a, −44 + 35i along b and −38 + 17i along c. Depending on the polarisation, it reflects 75% along a, 84% along b and 88% along c, a contrast of 13 points.", "The absorption of a small sphere of it in water has no strong, clear peak between 0.5 and 5 eV, but rises to 76 μm² per μm³ by 5 eV. The sphere's plasmon needs ε₁ near −3.5 and a small ε₂.", "From 0.50 eV to 0.70 eV, ε₁ is negative for one polarisation and positive for another. But to count as hyperbolic it has to be larger in size than ε₂ in both, and no such range is 0.05 eV wide. Within that stretch it comes nearest at 0.60 eV, where ε is −138 + 141i along a, 13 + 152i along b and −143 + 231i along c."]}, "run_times": {"this_property": ["r²SCAN single point with independent-particle optics (10 atoms, 420 k-points, 210-point k-mesh for the optics, 108 bands, k·p interpolation between the k-points): 83 s on 4 vCPUs (AMD EPYC)."]}}